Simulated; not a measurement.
{"formula": "C12H16NiO2S8", "space_group": "P-1", "property": "orbital make-up of the electronic states", "method": {"name": "r²SCAN+rVV10, with Löwdin's projections of the states", "program": "our DFT code", "known_error": "In our tests on 61 crystals, our DFT code and VASP agreed within 0.05 eV on a centre and 1 point on a share nine times in ten, but another choice of orbitals often changes a share by 10 to 60% of itself, and typically moves a centre by 0.1 eV, or by 0.3 for an early metal's d and 0.7 for a metal's p."}, "notes": ["Our DFT code projects the states on free atoms' orbitals, made orthogonal by Löwdin's method, and our own script averages over energy, so counts and shares are approximate.", "A shell's centre is the mean energy of the middle 80% of its filled states, over all its element's atoms, and its marks are the means around their 10% and 90% points. Its count includes its share of the bonds, so a formally empty shell has one too.", "Energies are from the valence-band top, and states are counted down to −12 eV. A shell may have gaps between its marks, so its centre is a mean and needn't be a level. Weight in a distant band can pull a mark far out, and the centre too.", "The shares of the highest filled and the lowest empty state are means over any states that are degenerate with them. Those within 0.3 eV can differ, since a flatter band nearby can outweigh that state.", "The rest of the states lies in shells that aren't named, such as most elements' outer s, or in no orbital, as between the atoms. Most metals' empty p shells aren't projected on, so their neighbours' counts and shares take in part of that weight."], "caution": "Some of these results are doubtful; see the notes after them.", "structure": {"cell": {"a": 7.586, "b": 7.965, "c": 8.769, "alpha": 97.57, "beta": 113.76, "gamma": 99.7}, "sites": [["Ni", "1a", 0, 0, 0], ["H", "2i", 0.2033, 0.206, 0.5185], ["H", "2i", 0.2399, 0.9162, 0.5548], ["H", "2i", 0.253, 0.7587, 0.6816], ["H", "2i", 0.3419, 0.4013, 0.802], ["H", "2i", 0.3659, 0.3973, 0.5258], ["H", "2i", 0.4108, 0.083, 0.2844], ["H", "2i", 0.43, 0.2102, 0.8223], ["H", "2i", 0.4613, 0.3131, 0.3494], ["C", "2i", 0.0959, 0.735, 0.2249], ["C", "2i", 0.1752, 0.6942, 0.1105], ["C", "2i", 0.2799, 0.7931, 0.5749], ["C", "2i", 0.3603, 0.2791, 0.5769], ["C", "2i", 0.4339, 0.3259, 0.7684], ["C", "2i", 0.4949, 0.8038, 0.6102], ["O", "2i", 0.4784, 0.1772, 0.5378], ["S", "2i", 0.0202, 0.0984, 0.7931], ["S", "2i", 0.1079, 0.6228, 0.3868], ["S", "2i", 0.1456, 0.8079, 0.9543], ["S", "2i", 0.313, 0.5358, 0.1198]], "relaxed_in": "r²SCAN+rVV10", "starting_structure": "a measured one from the Crystallography Open Database"}, "values": {"filled_shells": {"Ni 3d": {"electrons_per_atom": 8.6, "centre_eV": -1.8, "lower_mark_eV": -4.1, "upper_mark_eV": -0.6}, "H 1s": {"electrons_per_atom": 0.7, "centre_eV": -5.71, "lower_mark_eV": -10.4, "upper_mark_eV": -2.2}, "C 2p": {"electrons_per_atom": 2.8, "centre_eV": -5.55, "lower_mark_eV": -9.2, "upper_mark_eV": -2.2}, "O 2p": {"electrons_per_atom": 4.4, "centre_eV": -3.92, "lower_mark_eV": -8.6, "upper_mark_eV": -0.9}, "S 3p": {"electrons_per_atom": 4.0, "centre_eV": -2.97, "lower_mark_eV": -6.9, "upper_mark_eV": -0.5}}, "shares_within_0.3_eV_of_the_valence_band_top_percent": {"S 3p": 64, "C 2p": 21, "O 2p": 5, "H 1s": 3, "Ni 3d": 2, "the rest": 4}, "shares_within_0.3_eV_of_the_conduction_band_bottom_percent": {"S 3p": 56, "C 2p": 24, "Ni 3d": 15, "O 2p": 2, "H 1s": 1, "the rest": 3}, "shares_of_the_highest_filled_state_percent": {"S 3p": 44, "C 2p": 36, "O 2p": 12, "H 1s": 3, "the rest": 5}, "shares_of_the_lowest_empty_state_percent": {"S 3p": 57, "C 2p": 20, "Ni 3d": 18, "H 1s": 1, "O 2p": 1, "the rest": 2}}, "ground_state": {"method": "r²SCAN+rVV10", "program": "our DFT code", "energy_above_hull_meV_per_atom": 202, "magnetic_order": "none"}, "notes_on_the_results": {"notes": ["What a shell has below the lowest energy that is counted, as in the 2s bands of N, O and F, is left out, so its count can be short. That limit may run through a band here, so the marks and centres of H 1s may depend on it.", "The remaining notes are on the crystal's structure and ground state.", "In our tests on crystals of molecules, so narrow a gap in r²SCAN+rVV10 was typically 40 to 50% narrower than HSE06's."]}, "run_times": {"this_property": ["Our DFT code, r²SCAN+rVV10 single point with density of states (39 atoms, 80 k-points, 504-point k-mesh for the density of states): 1.8 min on 16 vCPUs (AMD EPYC)."]}}